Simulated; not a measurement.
{"formula": "SrAgAu10", "space_group": "Pmmm", "property": "plasma frequency and Fermi velocity", "method": {"name": "r²SCAN", "program": "The DFT code and BoltzTraP2 26.3.1", "known_error": "In our tests on 28 metals, its plasma frequencies missed the measured ones by 13% in the median and were mostly too high, most of all in the magnets Fe and FeSn, at 1.7 and 2.6 times the measured."}, "notes": ["BoltzTraP2 interpolated the bands from 990 irreducible k-points. The sums over the Fermi surface are at 300 K, without spin–orbit coupling. The plasma frequency is Drude's, unscreened. All electrons are taken to have one mean free path λ, which isn't calculated. Correlations that make electrons heavier are left out."], "structure": {"cell": {"a": 4.642, "b": 5.553, "c": 9.564}, "sites": [["Sr", "1a", 0, 0, 0], ["Ag", "1g", 0, 0.5, 0.5], ["Au", "1d", 0.5, 0, 0.5], ["Au", "1f", 0.5, 0.5, 0], ["Au", "2q", 0, 0, 0.3431], ["Au", "2r", 0, 0.5, 0.1907], ["Au", "4v", 0.5, 0.2471, 0.2485]], "relaxed_in": "r²SCAN", "starting_structure": "a calculated one from the Alexandria database"}, "values": {"plasma_frequency_eV": 5.23, "rms_fermi_velocity_1e5_m_per_s": 9.27, "resistivity_times_mean_free_path_1e-16_ohm_m2": 17.5, "lowest_plasma_frequency_eV": 4.66, "highest_plasma_frequency_eV": 5.91, "resistivity_times_mean_free_path_along_best_axis_1e-16_ohm_m2": 14.3, "resistivity_times_mean_free_path_along_worst_axis_1e-16_ohm_m2": 21.5}, "ground_state": {"method": "r²SCAN", "program": "dft", "energy_above_hull_meV_per_atom": 41, "magnetic_order": "none"}, "notes_on_the_results": {"notes": ["The plasma frequency is 5.91 eV along a, 5.05 along b and 4.66 along c, with a root mean square of 5.23. On their own k-mesh, these sums have 0.25 states per eV and atom at the Fermi level.", "The resistivity times λ is 14.3 × 10⁻¹⁶ Ω m² along a, 18.3 along b and 21.5 along c, with a harmonic mean of 17.5."]}, "run_times": {"this_property": ["r²SCAN single point with band energies, 8 runs (12 atoms, 180 k-points): from 20 s (bands at 384 k-points) to 37 s (bands at 320 k-points) on 16 vCPUs, summing to 3.8 min.", "BoltzTraP2, band interpolation and Boltzmann transport, 4 runs (12 atoms, 6 bands): from 7 s (69 irreducible k-points) to 16 s (990 irreducible k-points) on 4 vCPUs (AMD EPYC), summing to 44 s.", "Together these used 64 vCPU-minutes."]}}